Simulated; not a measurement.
{"series": "on hydroxylated rutile SnO₂(110), with 4.7 terminal OH and 4.7 bridging OH per nm²: H₂O replaces one NMe₂ of grafted Sn(NMe₂)₄", "what_changes": "the number of ligands lost to the surface before", "about": "These values are gathered from the members' own records, and the series may have further members that aren't given here. A pair of members is compared in the methods that have both. The methods disagree on it if two put it in opposite orders, each by more than any stated margin, and it's otherwise too close to tell if one is within that margin. Signs are counted likewise. A percentage is null where the mean size is within the margin. Agreement between methods doesn't show that they're right.", "quantities": [{"quantity": "the largest rise on the whole way from the reactants to the products, any desorption included, in eV", "methods_and_checks": ["Plane-wave PAW DFT on slabs in the DFT code, with no zero-point terms. A learned potential proposed the structures, r²SCAN+rVV10 converged them, and any other method is a single point on those. This sort of step missed our check against measurements. Against 4 measured apparent activation energies, of silanes with silica's OH and of water with Al–CH₃, with zero-point terms added, r²SCAN+rVV10 was off by 0.27 eV on average (31% of their mean size), and too low in 2. On the same structures the error was 0.26 eV (30%) in HSE06-D3(BJ), 0.28 eV (33%) in rev-vdW-DF2, 0.48 eV (56%) in RPBE. Of 5 differences over 0.3 eV between those cases, r²SCAN+rVV10 had the right sign in 3, and was off by 0.45 eV (55%) on average. One reference was measured in supercritical CO₂, and one is our slope through two measured rates. No barrier of a metal precursor, or on a nitride, was checked. As a rough test of energies, one molecule's ligand exchanges in r²SCAN+rVV10 released this share of a whole cycle's measured heat, which includes the film's condensation: 72% for Al₂O₃. RPBE has no dispersion term, so can put a state that dispersion binds, as it does a large adsorbed molecule, far too high. The methods' agreement is therefore also counted without it."], "members": [{"member": "1", "note": "Its own record lists a doubt. It counts from a metastable form of the surface, which other members may not.", "r²SCAN+rVV10": 0.88, "HSE06-D3(BJ)": 1.02, "rev-vdW-DF2": 0.94, "RPBE": 0.98}, {"member": "2", "note": "Its own record lists a doubt. A ligand on its prepared surface had taken a further hydrogen.", "r²SCAN+rVV10": 1.04, "HSE06-D3(BJ)": 0.9, "rev-vdW-DF2": 0.88, "ωB97M-V": 0.99}], "agreement": {"margin": 0.03, "all methods but RPBE": {"on_each_member's_sign": {"agree": 2, "disagree": 0}, "on_each_pair's_order": {"agree": 0, "disagree": 1}}, "all methods": {"on_each_member's_sign": {"agree": 2, "disagree": 0}, "on_each_pair's_order": {"agree": 0, "disagree": 1}}, "HSE06-D3(BJ) against r²SCAN+rVV10": {"on_each_member's_sign": {"agree": 2, "disagree": 0}, "on_each_pair's_order": {"agree": 0, "disagree": 1}, "mean_difference": 0.0, "mean_absolute_difference_as_percent_of_the_mean_size": 14.6, "mean_absolute_difference_in_changes_between_members_as_percent_of_their_mean_size": 175.0}, "rev-vdW-DF2 against r²SCAN+rVV10": {"on_each_member's_sign": {"agree": 2, "disagree": 0}, "on_each_pair's_order": {"agree": 0, "disagree": 1}, "mean_difference": -0.05, "mean_absolute_difference_as_percent_of_the_mean_size": 11.5, "mean_absolute_difference_in_changes_between_members_as_percent_of_their_mean_size": 137.5}}}, {"quantity": "the adsorption energy, in eV", "methods_and_checks": ["Plane-wave PAW DFT on slabs in the DFT code, with no zero-point terms. A learned potential proposed the structures, r²SCAN+rVV10 converged them, and any other method is a single point on those. This sort of step missed our check against measurements. Against 4 measured apparent activation energies, of silanes with silica's OH and of water with Al–CH₃, with zero-point terms added, r²SCAN+rVV10 was off by 0.27 eV on average (31% of their mean size), and too low in 2. On the same structures the error was 0.26 eV (30%) in HSE06-D3(BJ), 0.28 eV (33%) in rev-vdW-DF2, 0.48 eV (56%) in RPBE. Of 5 differences over 0.3 eV between those cases, r²SCAN+rVV10 had the right sign in 3, and was off by 0.45 eV (55%) on average. One reference was measured in supercritical CO₂, and one is our slope through two measured rates. No barrier of a metal precursor, or on a nitride, was checked. As a rough test of energies, one molecule's ligand exchanges in r²SCAN+rVV10 released this share of a whole cycle's measured heat, which includes the film's condensation: 72% for Al₂O₃. RPBE has no dispersion term, so can put a state that dispersion binds, as it does a large adsorbed molecule, far too high. The methods' agreement is therefore also counted without it."], "members": [{"member": "1", "note": "Its own record lists a doubt. It counts from a metastable form of the surface, which other members may not.", "r²SCAN+rVV10": -0.82, "HSE06-D3(BJ)": -0.75, "rev-vdW-DF2": -0.76, "RPBE": -0.27}, {"member": "2", "note": "Its own record lists a doubt. A ligand on its prepared surface had taken a further hydrogen.", "r²SCAN+rVV10": -0.88, "HSE06-D3(BJ)": -0.73, "rev-vdW-DF2": -0.76, "RPBE": -0.22, "ωB97M-V": -0.74}], "agreement": {"margin": 0.03, "all methods but RPBE": {"on_each_member's_sign": {"agree": 2, "disagree": 0}, "on_each_pair's_order": {"agree": 0, "disagree": 0, "too_close_to_tell": 1}}, "all methods": {"on_each_member's_sign": {"agree": 2, "disagree": 0}, "on_each_pair's_order": {"agree": 0, "disagree": 1}}, "HSE06-D3(BJ) against r²SCAN+rVV10": {"on_each_member's_sign": {"agree": 2, "disagree": 0}, "on_each_pair's_order": {"agree": 0, "disagree": 0, "too_close_to_tell": 1}, "mean_difference": 0.11, "mean_absolute_difference_as_percent_of_the_mean_size": 12.9, "mean_absolute_difference_in_changes_between_members_as_percent_of_their_mean_size": 133.3}, "rev-vdW-DF2 against r²SCAN+rVV10": {"on_each_member's_sign": {"agree": 2, "disagree": 0}, "on_each_pair's_order": {"agree": 0, "disagree": 0, "too_close_to_tell": 1}, "mean_difference": 0.09, "mean_absolute_difference_as_percent_of_the_mean_size": 10.6, "mean_absolute_difference_in_changes_between_members_as_percent_of_their_mean_size": 100.0}, "RPBE against r²SCAN+rVV10": {"on_each_member's_sign": {"agree": 2, "disagree": 0}, "on_each_pair's_order": {"agree": 0, "disagree": 1}, "mean_difference": 0.605, "mean_absolute_difference_as_percent_of_the_mean_size": 71.2, "mean_absolute_difference_in_changes_between_members_as_percent_of_their_mean_size": 183.3}}}, {"quantity": "the reaction energy, in eV", "methods_and_checks": ["Plane-wave PAW DFT on slabs in the DFT code, with no zero-point terms. A learned potential proposed the structures, r²SCAN+rVV10 converged them, and any other method is a single point on those. This sort of step missed our check against measurements. Against 4 measured apparent activation energies, of silanes with silica's OH and of water with Al–CH₃, with zero-point terms added, r²SCAN+rVV10 was off by 0.27 eV on average (31% of their mean size), and too low in 2. On the same structures the error was 0.26 eV (30%) in HSE06-D3(BJ), 0.28 eV (33%) in rev-vdW-DF2, 0.48 eV (56%) in RPBE. Of 5 differences over 0.3 eV between those cases, r²SCAN+rVV10 had the right sign in 3, and was off by 0.45 eV (55%) on average. One reference was measured in supercritical CO₂, and one is our slope through two measured rates. No barrier of a metal precursor, or on a nitride, was checked. As a rough test of energies, one molecule's ligand exchanges in r²SCAN+rVV10 released this share of a whole cycle's measured heat, which includes the film's condensation: 72% for Al₂O₃. RPBE has no dispersion term, so can put a state that dispersion binds, as it does a large adsorbed molecule, far too high. The methods' agreement is therefore also counted without it."], "members": [{"member": "1", "note": "Its own record lists a doubt. It counts from a metastable form of the surface, which other members may not.", "r²SCAN+rVV10": -0.54, "HSE06-D3(BJ)": -0.51, "rev-vdW-DF2": -0.43, "RPBE": -0.86}, {"member": "2", "note": "Its own record lists a doubt. A ligand on its prepared surface had taken a further hydrogen. In HSE06-D3(BJ) and ωB97M-V another of its products lies lower.", "r²SCAN+rVV10": -0.22, "HSE06-D3(BJ)": -0.07, "rev-vdW-DF2": -0.23, "RPBE": -0.54, "ωB97M-V": -0.03}], "agreement": {"margin": 0.03, "all methods but RPBE": {"on_each_member's_sign": {"agree": 1, "disagree": 0, "too_close_to_tell": 1}, "on_each_pair's_order": {"agree": 1, "disagree": 0}}, "all methods": {"on_each_member's_sign": {"agree": 1, "disagree": 0, "too_close_to_tell": 1}, "on_each_pair's_order": {"agree": 1, "disagree": 0}}, "HSE06-D3(BJ) against r²SCAN+rVV10": {"on_each_member's_sign": {"agree": 2, "disagree": 0}, "on_each_pair's_order": {"agree": 1, "disagree": 0}, "mean_difference": 0.09, "mean_absolute_difference_as_percent_of_the_mean_size": 23.7, "mean_absolute_difference_in_changes_between_members_as_percent_of_their_mean_size": 37.5}, "rev-vdW-DF2 against r²SCAN+rVV10": {"on_each_member's_sign": {"agree": 2, "disagree": 0}, "on_each_pair's_order": {"agree": 1, "disagree": 0}, "mean_difference": 0.05, "mean_absolute_difference_as_percent_of_the_mean_size": 15.8, "mean_absolute_difference_in_changes_between_members_as_percent_of_their_mean_size": 37.5}, "RPBE against r²SCAN+rVV10": {"on_each_member's_sign": {"agree": 2, "disagree": 0}, "on_each_pair's_order": {"agree": 1, "disagree": 0}, "mean_difference": -0.32, "mean_absolute_difference_as_percent_of_the_mean_size": 84.2, "mean_absolute_difference_in_changes_between_members_as_percent_of_their_mean_size": 0.0}}}]}